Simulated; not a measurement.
{"formula": "C26H32N6NiO8", "space_group": "P-1", "property": "relaxed structure and formation energy", "method": {"name": "r²SCAN+rVV10", "program": "dft", "known_error": "On molecular and organic crystals with hydrogen in our tests, none with a Hubbard U, it put 14 formation energies 0.1 eV per atom below their measured enthalpies, and made volumes 5% too small, on average. Its competing phases and elements may have used any of our builds. Put on one zero, their energies agreed within 0.13 meV per atom in nine of ten, but about one magnetic run in fifty ended in another state."}, "notes": ["The hull is built from a list of measured and predicted phases of these elements, in the same method. Most of those were relaxed by a learned potential and then loosely by DFT, which in a few left the potential's cell as it was.", "In our tests the cohesive energies of 22 transition metals missed by 0.4 eV per atom on average, and a compound carries its elements' errors in proportion.", "The formation energy leaves out zero-point energy, which matters with so much hydrogen, and in our tests those of compounds rich in N–H bonds lay 0.06 to 0.19 eV per atom below their measured enthalpies.", "The cohesive energy is relative to free atoms, and not to free molecules.", "An organic compound can lie far above the hull and still keep, since its bonds change only over high barriers.", "The groups are judged by their atoms' distances, and leave out bonds to metals.", "A label such as N1 counts that element's sites, in the structure's order.", "The formation energy is relative to N₂ molecules, H₂ molecules, ferromagnetic fcc Ni, graphite and O₂ molecules.", "Our list of phases has no other structure of this formula, so none was compared.", "Without a U, the gap in r²SCAN+rVV10 of a compound with moments on an open d shell can be several times too narrow.", "r²SCAN+rVV10 can choose the wrong magnetic order, or give one to a crystal that really has none."], "caution": "Some of these results are doubtful; see the notes after them.", "values": {"formation_energy_eV_per_atom": -0.221, "energy_above_hull_meV_per_atom": 246, "cohesive_energy_eV_per_atom": 4.76, "band_gap_eV": 2.17, "gap_is_direct": false, "least_direct_gap_eV": 2.49, "density_g_per_cm3": 1.64, "volume_Å3_per_atom": 8.55, "magnetic_order": "ferromagnetic", "kind_of_order_is_decided_in_this_method": false, "net_moment_μB_per_formula_unit": 2.0, "covalent_groups_of_non_metals_per_formula_unit": {"C13H14N2": 2, "NO3": 2, "H2O": 2}, "dimensions_of_bonding": 0, "is_polar": false, "nearest_neighbours_Å": {"H–O": 0.98, "N–H": 1.02, "H–C": 1.08, "N–O": 1.23, "C–C": 1.39, "Ni–O": 2.04}, "neighbours": {"N1": "2 H at 1.02 Å (109° apart), 1 C at 1.42 Å and 1 Ni at 2.10 Å (C–N–Ni 121°)", "N2": "2 H at 1.02 Å (109° apart) and 1 C at 1.41 Å", "N3": "3 O (1 at 1.23, 1 at 1.25 and 1 at 1.28 Å)", "H1": "1 N at 1.02 Å, facing 1 O at 2.38 Å (N–H···O 136°)", "H2 and H9": "1 N at 1.02 Å, facing 1 O at 2.09 to 2.17 Å (N–H···O 145 to 176°)", "H3, H4, H5, H8, H10, H11, H12, H13, H15 and H16": "1 C at 1.08 to 1.09 Å", "H6": "1 N at 1.02 Å", "H7": "1 O at 1.00 Å, facing 1 N at 1.71 Å (O–H···N 172°)", "H14": "1 O at 0.98 Å, facing 1 O at 1.81 Å (O–H···O 176°)", "Ni": "4 O (2 at 2.04 and 2 at 2.10 Å) and 2 N at 2.10 Å [NiO₄N₂ octahedron, angles 85 to 95°]", "C1 and C10": "2 C at 1.39 to 1.40 Å and 1 N at 1.41 to 1.42 Å", "C2, C4, C6, C7, C8, C9, C12 and C13": "1 H at 1.08 to 1.09 Å and 2 C at 1.39 to 1.40 Å (C–C–C 120 to 121°)", "C3 and C11": "3 C at 1.39 to 1.51 Å", "C5": "2 H at 1.09 Å (107° apart) and 2 C at 1.51 Å (C–C–C 111°)", "O1 and O4": "1 N at 1.23 to 1.25 Å", "O2": "2 H at 0.98 and 1.00 Å (105° apart) and 1 Ni at 2.04 Å", "O3": "1 N at 1.28 Å and 1 Ni at 2.10 Å (N–O–Ni 123°)"}, "lowest_mixture_of_other_formulas": [{"formula": "NH3·H2O", "space_group": "Pbca", "share_of_atoms": 0.479, "formation_energy_eV_per_atom": -0.675}, {"formula": "C", "share_of_atoms": 0.349}, {"formula": "(NH4)2CO3·H2O", "space_group": "Pnma", "share_of_atoms": 0.116, "formation_energy_eV_per_atom": -0.855, "structure_is_from": "OQMD"}, {"formula": "H2O", "space_group": "R-3", "share_of_atoms": 0.041, "formation_energy_eV_per_atom": -1.067, "structure_is_from": "the Materials Project"}, {"formula": "Ni", "share_of_atoms": 0.014}], "energy_above_that_mixture_meV_per_atom": 246}, "structure": {"cell": {"a": 5.681, "b": 9.339, "c": 13.07, "alpha": 106.58, "beta": 97.36, "gamma": 105.66}, "sites": [["N", "2i", 0.1075, 0.8105, 0.0221], ["N", "2i", 0.133, 0.2914, 0.3225], ["N", "2i", 0.2701, 0.036, 0.8213], ["H", "2i", 0.0499, 0.7456, 0.6738], ["H", "2i", 0.0438, 0.8022, 0.0904], ["H", "2i", 0.0014, 0.1214, 0.45], ["H", "2i", 0.0423, 0.7971, 0.3624], ["H", "2i", 0.0859, 0.6107, 0.4756], ["H", "2i", 0.1796, 0.4032, 0.3201], ["H", "2i", 0.1977, 0.192, 0.2036], ["H", "2i", 0.2507, 0.452, 0.7364], ["H", "2i", 0.2982, 0.8564, 0.0422], ["H", "2i", 0.3054, 0.8743, 0.3136], ["H", "2i", 0.29, 0.0923, 0.5971], ["H", "2i", 0.3382, 0.4139, 0.0343], ["H", "2i", 0.3844, 0.7065, 0.8881], ["H", "2i", 0.3782, 0.0933, 0.1708], ["H", "2i", 0.3725, 0.578, 0.6202], ["H", "2i", 0.4738, 0.666, 0.1885], ["Ni", "1a", 0, 0, 0], ["C", "2i", 0.0309, 0.6628, 0.9362], ["C", "2i", 0.1195, 0.4821, 0.7855], ["C", "2i", 0.1218, 0.6245, 0.2384], ["C", "2i", 0.196, 0.625, 0.8713], ["C", "2i", 0.2072, 0.7741, 0.3362], ["C", "2i", 0.21, 0.4432, 0.0853], ["C", "2i", 0.2018, 0.1798, 0.4666], ["C", "2i", 0.2847, 0.5848, 0.1718], ["C", "2i", 0.2866, 0.6697, 0.4916], ["C", "2i", 0.2952, 0.2743, 0.4061], ["C", "2i", 0.3788, 0.7615, 0.4288], ["C", "2i", 0.3635, 0.1632, 0.5484], ["C", "2i", 0.4464, 0.6518, 0.5733], ["O", "2i", 0.1202, 0.0942, 0.7864], ["O", "2i", 0.2609, 0.1384, 0.1402], ["O", "2i", 0.298, 0.0341, 0.9197], ["O", "2i", 0.4018, 0.9783, 0.7625]], "relaxed_in": "r²SCAN+rVV10", "before_relaxation": {"source": "a measured one from the Crystallography Open Database", "space_group": "P-1", "cell": {"a": 5.837, "b": 9.424, "c": 13.329, "alpha": 105.58, "beta": 98.08, "gamma": 105.89}, "sites": [["N", "2i", 0.0928, 0.8055, 0.0173], ["N", "2i", 0.1495, 0.2826, 0.3216], ["N", "2i", 0.2771, 0.0473, 0.8296], ["H", "2i", 0.0018, 0.7713, 0.6822], ["H", "2i", 0.0348, 0.7843, 0.0725], ["H", "2i", 0.0545, 0.1238, 0.4521], ["H", "2i", 0.0593, 0.7839, 0.3555], ["H", "2i", 0.1198, 0.6166, 0.4748], ["H", "2i", 0.1476, 0.3796, 0.3287], ["H", "2i", 0.216, 0.18, 0.2002], ["H", "2i", 0.2216, 0.4673, 0.7475], ["H", "2i", 0.2571, 0.8369, 0.0379], ["H", "2i", 0.2857, 0.8531, 0.3118], ["H", "2i", 0.3168, 0.1034, 0.5893], ["H", "2i", 0.3226, 0.4233, 0.0508], ["H", "2i", 0.3394, 0.696, 0.8875], ["H", "2i", 0.374, 0.092, 0.17], ["H", "2i", 0.3796, 0.595, 0.6115], ["H", "2i", 0.441, 0.6495, 0.1928], ["Ni", "1a", 0, 0, 0], ["C", "2i", 0.0205, 0.6608, 0.9323], ["C", "2i", 0.1101, 0.4888, 0.7878], ["C", "2i", 0.1224, 0.6179, 0.2381], ["C", "2i", 0.1814, 0.6263, 0.8718], ["C", "2i", 0.2028, 0.7656, 0.3332], ["C", "2i", 0.2123, 0.4445, 0.0919], ["C", "2i", 0.2212, 0.1779, 0.4671], ["C", "2i", 0.2823, 0.5808, 0.1766], ["C", "2i", 0.2869, 0.6687, 0.4886], ["C", "2i", 0.3089, 0.2697, 0.4077], ["C", "2i", 0.3724, 0.7573, 0.4268], ["C", "2i", 0.3793, 0.1654, 0.5493], ["C", "2i", 0.4426, 0.6552, 0.5706], ["O", "2i", 0.1418, 0.1123, 0.7978], ["O", "2i", 0.2596, 0.1297, 0.1379], ["O", "2i", 0.2924, 0.0329, 0.9212], ["O", "2i", 0.4029, 0.9931, 0.7732]]}}, "measured": ["Measured at an unlisted temperature: a = 5.837 Å, b = 9.424 Å, c = 13.329 Å, α = 105.58°, β = 98.08° and γ = 105.89° (Carlucci et al., CrystEngComm, 2006; COD 7203461). The relaxed volume is 5.6% smaller. In the measured cell, the relaxed fractional coordinates put every atom but H within 0.20 Å of its measured place, and every H within 0.43 Å. A measured place of H is often rough, above all where it was found with X-rays, which hardly see H and put it too near the atom that it is bonded to."], "notes_on_the_results": {"notes": ["DFT reaches this structure both by itself and after a learned potential has taken the relaxation's first steps. No distortion of lower symmetry was looked for, except any that an order of spins or orbitals brings, so the crystal may be unstable against one.", "The lowest orders that were compared lie within 1 meV per magnetic atom of each other, so in this method the crystal would order only below about 10 K, if at all, unless other pairs of spins couple more strongly.", "Its volume ends 6% smaller than in the measured structure from which it began. The calculation leaves out thermal and zero-point expansion.", "Through its 3 O, N3 shares a corner with 1 Ni. Through its 4 O, Ni shares corners with 2 N. That count leaves out C.", "The strongest bonds, judged by their lengths, form separate NiC₂₆O₈N₆H₃₂ groups, and the shortest contact between those is N–H at 1.71 Å. Between atoms other than H it is N–O at 2.70 Å.", "The magnetic order is undecided, since the lowest states are too close to rank with confidence.", "The gap depends on the order: in r²SCAN+rVV10 and on the same k-points, another state, with opposed spins and no net moment, has a gap that is 0.11 eV wider.", "The band gap runs from the top of the valence bands at the zone-boundary point k = (0, 0.5, −0.5) in the majority spin to the bottom of the conduction bands at the zone-boundary point k = (0.5, 0, 0) in the other. The least direct gap within one spin lies at the zone-boundary point k = (0.5, 0, 0). Here k is in the reciprocal axes of the conventional cell."]}, "run_times": {"relaxation_and_ground_state": ["The learned potential PET-OMat, first guess at the structure, which DFT may not use (73 atoms): 38 s on 4 vCPUs (Intel Xeon).", "r²SCAN+rVV10 single point, 18 runs: from 10 s (146 atoms, 6 k-points, spin-polarised, light settings) to 68 s (73 atoms, 80 k-points, spin-polarised) on 16 vCPUs, summing to 6.2 min.", "r²SCAN+rVV10 relaxation, 5 runs (spin-polarised): from 28 s (73 atoms, 12 k-points, 11 steps) to 2.4 min (73 atoms, 16 k-points, 14 steps) on 16 vCPUs, summing to 6.3 min.", "r²SCAN+rVV10 single point with band energies, 3 runs (73 atoms, 80 k-points, spin-polarised): from 90 s (bands at 15 k-points) to 3.7 min (bands at 82 k-points) on 16 vCPUs (Intel Xeon), summing to 8.4 min.", "Together these used 5.6 vCPU-hours."]}}